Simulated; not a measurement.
{"conductor": "Al (fcc)", "boundary": "Σ3 (331)/(5 5 11)[1-10] asymmetric tilt boundary", "disorientation_deg": 60.0, "series": ["The resistance of grain boundaries in Al (fcc): the misorientation of the (111) twin, on other planes through [1-10]", "The resistance of the Σ3 (331)/(5 5 11)[1-10] asymmetric tilt boundary in cubic conductors"], "method": "Landauer transmission at zero bias between two semi-infinite perfect crystals, from plane-wave PAW DFT in our DFT code, in r²SCAN, PBEsol and LAK (the meta-GGA of Lebeda, Aschebrock and Kümmel), all on one structure. The junction's potential comes from a slab of 166 atoms, with about 15 Å or more of each crystal, k-points that span 38 Å or more, a Gaussian smearing of 0.1 eV and no search for lower electronic states. Each crystal's potential comes from a bulk run of its own. The plane waves fade out smoothly around 300 eV in r²SCAN, 300 eV in PBEsol and 570 eV in LAK. The conductance per area, G, is averaged over the electrons' energies at 300 K, with the atoms at rest, and is summed over 481 inequivalent k-points in r²SCAN, which the program refined. With G₁ and G₂ the perfect crystals' ballistic conductances, the specific resistance is 1/G − (1/G₁ + 1/G₂)/2, a formula that takes the arriving electrons' directions to be randomised. 1 fΩ m² is 10⁻¹⁵ Ω m². In r²SCAN, PBEsol and LAK we left out the program's second self-consistent run, at 300 K and on refined k-points.", "structure_found_by": "The clean boundary is flat, ordered and at 0 K. 1,751 trials on interatomic potentials, ranked by the learned potential PET-MAD, proposed its forms. r²SCAN relaxed the best in a periodic bicrystal, whose boundaries are about 15 Å apart, and this is the lowest that ended soundly, or the simplest that ties with it. It was then set between two perfect crystals at r²SCAN's lattice, which were held at the offset of that bicrystal's grains, and r²SCAN relaxed the 21 Å between them again, in a slab with about 7 Å or more of each.", "tests": "On 15 ordered grain boundaries in 11 conductors, 25 Å of each crystal in the slab changed the resistance by at most 0.5%. Relaxing a region about 10 Å thicker around each of those boundaries changed its resistance by at most 2%. As a second code, SIESTA with TBtrans repeated 200 of our smaller ordered boundaries in PBEsol, on the same structures and by the same formula. Of those, 95 had a guest, and 183 were drawn at random. It gave no result on 2 more. Our DFT code's whole resistance differed from SIESTA's by a median 1.3%, and by at most 20%.", "lab_check": "This method missed its lab check. As a share of what measured polycrystals show for each boundary crossed, which is itself uncertain by up to twofold, the median resistance of clean coincidence boundaries was about 90% in Al, 20% in Cu and 20% in Ni. Against less certain measurements it was about 50% in Au and 80% in Mo. Aluminium's coherent twin resisted 9 times as much as in its one measurement, in each of two programs. Earlier studies by this method missed too, as real boundaries in bulk metals resisted more than the calculated ones.", "results": {"r²SCAN": {"specific_resistance_fOhm_m2": 0.225, "conductance_per_fOhm_m2": 1.064, "perfect_crystal's_ballistic_conductance_per_fOhm_m2": {"lower grain": 1.38, "upper grain": 1.42}, "percent_of_channels_reflected": {"lower grain": 22.8, "upper grain": 25.2}, "percent_that_must_reflect_for_want_of_a_channel_at_the_same_wavevector_of_this_cell": {"lower grain": 7.0, "upper grain": 9.0}, "program's_estimate_of_the_k_sum's_error_in_the_conductance_percent": 0.6}, "PBEsol": {"specific_resistance_fOhm_m2": 0.208, "conductance_per_fOhm_m2": 1.129, "perfect_crystal's_ballistic_conductance_per_fOhm_m2": {"lower grain": 1.45, "upper grain": 1.5}, "percent_of_channels_reflected": {"lower grain": 22.3, "upper grain": 24.7}, "percent_that_must_reflect_for_want_of_a_channel_at_the_same_wavevector_of_this_cell": {"lower grain": 6.0, "upper grain": 9.0}, "program's_estimate_of_the_k_sum's_error_in_the_conductance_percent": 0.6}, "LAK": {"specific_resistance_fOhm_m2": 0.23, "conductance_per_fOhm_m2": 1.044, "perfect_crystal's_ballistic_conductance_per_fOhm_m2": {"lower grain": 1.35, "upper grain": 1.4}, "percent_of_channels_reflected": {"lower grain": 22.8, "upper grain": 25.2}, "percent_that_must_reflect_for_want_of_a_channel_at_the_same_wavevector_of_this_cell": {"lower grain": 7.0, "upper grain": 10.0}, "program's_estimate_of_the_k_sum's_error_in_the_conductance_percent": 0.6}}, "range_across_methods_as_percent_of_their_mean": 10.0, "resistivity_that_one_such_boundary_across_a_line_every_10_nm_would_add_uOhm_cm": {"r²SCAN": 2.25, "PBEsol": 2.08, "LAK": 2.3}, "copper_calculated_likewise": {"boundary": "Σ3 (331)/(5 5 11)[1-10] asymmetric tilt boundary", "specific_resistance_fOhm_m2": {"r²SCAN": 0.0954, "PBEsol": 0.0946, "LAK": 0.0989}, "this_boundary's_over_that": {"r²SCAN": 2.4, "PBEsol": 2.2, "LAK": 2.3}}, "the_boundary": {"about": "In r²SCAN, for the clean boundary in the periodic bicrystal. A bond joins atoms within 3.41 Å. An atom is disturbed if its neighbours lie, as a root mean square, over a tenth of the shortest bond from their places in either grain.", "lattice_constants_A": [3.995, 3.995, 3.995], "energy_J_m2": 0.278, "excess_volume_A3_per_A2": 0.2, "repeat's_area_A2": 52.2, "the_boundary's_plane_is": "no mirror or glide plane", "disturbed_atoms_per_nm2": 23.0, "net_bonds_missing_per_nm2": 7.7, "shortest_distances_A": {"bicrystal": {"Al–Al": 2.71}, "bulk": {"Al–Al": 2.82}}}, "its_electrons": {"method": "r²SCAN", "percent_reflected_at_0.15_eV_below_the_Fermi_level_at_it_and_0.15_eV_above": [22, 24, 24]}, "structure": {"repeat_in_the_plane_A": [[2.8246, 0.0, 0.0], [-1.4123, 18.4685, 0.0]], "lower_crystal": {"fills_the_heights_below_A": 4.071, "vectors_A": [[-2.8246, 0.0, 0.0], [-1.4123, -6.1562, 0.0], [1.4123, 2.2681, 0.9164]], "atoms_A": [["Al", 0.706, 5.022, 6.362]]}, "atoms_between_A": [["Al", 0.706, 0.489, 4.542], ["Al", 0.706, 12.797, 4.533], ["Al", 2.118, 6.633, 4.539], ["Al", 2.118, 2.753, 5.462], ["Al", -0.706, 15.07, 5.446], ["Al", 0.706, 8.894, 5.447], ["Al", 0.706, 5.006, 6.385], ["Al", 0.706, 17.34, 6.37], ["Al", -0.706, 11.163, 6.355], ["Al", 0.706, 13.444, 7.263], ["Al", 0.706, 1.143, 7.298], ["Al", 2.118, 7.264, 7.285], ["Al", -0.706, 15.721, 8.191], ["Al", 0.706, 9.533, 8.183], ["Al", 2.118, 3.411, 8.24], ["Al", -0.706, 11.816, 9.082], ["Al", 0.706, 17.996, 9.124], ["Al", 0.706, 5.664, 9.162], ["Al", 0.706, 14.088, 10.003], ["Al", 2.118, 7.91, 10.035], ["Al", 0.706, 1.8, 10.066], ["Al", 0.706, 10.193, 10.898], ["Al", -0.706, 16.362, 10.932], ["Al", 2.118, 4.066, 11.021], ["Al", -0.706, 12.451, 11.813], ["Al", 2.118, 0.187, 11.874], ["Al", 0.706, 6.281, 11.97], ["Al", 0.706, 14.71, 12.735], ["Al", 2.118, 8.542, 12.722], ["Al", 0.706, 2.528, 12.842], ["Al", 0.706, 10.763, 13.63], ["Al", -0.706, 16.978, 13.652], ["Al", 2.118, 4.976, 14.012], ["Al", -0.706, 13.0, 14.55], ["Al", 2.118, 0.788, 14.579], ["Al", 0.706, 8.056, 15.017], ["Al", 0.706, 15.258, 15.462], ["Al", 0.706, 3.059, 15.535], ["Al", -0.706, 10.431, 16.001], ["Al", -0.706, 17.514, 16.379], ["Al", 0.706, 5.705, 16.475], ["Al", 0.706, 12.751, 16.949], ["Al", 2.118, 1.286, 17.3], ["Al", 2.118, 8.04, 17.457], ["Al", -0.706, 15.041, 17.881], ["Al", 0.706, 3.503, 18.214], ["Al", 0.706, 10.349, 18.429], ["Al", 0.706, 17.308, 18.81], ["Al", 2.118, 5.75, 19.011], ["Al", -0.706, 12.643, 19.378], ["Al", 0.706, 1.105, 19.735], ["Al", 0.706, 8.004, 19.941], ["Al", 0.706, 14.919, 20.312], ["Al", 2.118, 3.382, 20.638], ["Al", -0.706, 10.268, 20.884], ["Al", -0.706, 17.191, 21.236], ["Al", 0.706, 5.647, 21.495], ["Al", 0.706, 12.536, 21.82], ["Al", 2.118, 0.997, 22.156], ["Al", 2.118, 7.907, 22.413], ["Al", -0.706, 14.809, 22.748], ["Al", 0.706, 3.268, 23.064], ["Al", 0.706, 10.166, 23.342], ["Al", 0.706, 17.075, 23.672], ["Al", 2.118, 5.531, 23.961], ["Al", -0.706, 12.427, 24.269], ["Al", 0.706, 0.874, 24.587], ["Al", 0.706, 7.789, 24.869], ["Al", 0.706, 14.687, 25.193]], "upper_crystal": {"fills_the_heights_above_A": 25.348, "vectors_A": [[2.8246, 0.0, 0.0], [-1.4123, 18.4685, 0.0], [0.0, 6.9122, 0.3055]], "atoms_A": [["Al", -2.118, 19.442, 22.141]]}}, "run_times": ["r²SCAN relaxation between two leads, in our DFT code (116 atoms): 78 s on 32 vCPUs (Intel Xeon).", "r²SCAN transmission in our DFT code (166 atoms): 1,529 s on 32 vCPUs (AMD EPYC 9755).", "PBEsol transmission in our DFT code (166 atoms): 1,451 s on 32 vCPUs (AMD EPYC 9755).", "LAK transmission in our DFT code (166 atoms): 1,658 s on 32 vCPUs (Intel Xeon)."]}